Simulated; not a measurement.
{"formula": "KLi6ZrO6", "space_group": "R-3m", "property": "relaxed structure and formation energy", "method": {"name": "r²SCAN", "program": "dft", "known_error": "On oxides and halides in our tests, it missed measured formation enthalpies by 0.07 eV per atom and volumes by 1% on average. Its competing phases and elements may have used any of our builds. Put on one zero, their energies agreed within 0.13 meV per atom in nine of ten, but about one magnetic run in fifty ended in another state."}, "notes": ["A learned potential took the relaxation's first steps, and DFT finished it. No distortion of lower symmetry was looked for, except any that an order of spins or orbitals brings, so the crystal may be unstable against one.", "The hull is built from a list of measured and predicted phases of these elements, in the same method. Most of those were relaxed by a learned potential and then loosely by DFT, which in a few left the potential's cell as it was.", "In our tests the cohesive energies of 22 transition metals missed by 0.4 eV per atom on average, and a compound carries its elements' errors in proportion.", "The states at the Fermi level are averaged over about 0.1 eV.", "The formation energy is relative to bcc K, bcc Li, ω-Zr (lower in r²SCAN than its usual form) and O₂ molecules.", "Our list of phases has no other structure of this formula, so none was compared."], "caution": "Some of these results are doubtful; see the notes after them.", "structure": {"cell": {"a": 8.342, "c": 7.274}, "sites": [["K", "3a", 0, 0, 0], ["Li", "18g", 0.3453, 0, 0.5], ["Zr", "3b", 0, 0, 0.5], ["O", "18h", 0.1245, 0.8755, 0.653]], "relaxed_in": "r²SCAN", "before_relaxation": {"source": "a calculated one from the Open Quantum Materials Database", "space_group": "R-3m", "cell": {"a": 8.372, "c": 7.306}, "sites": [["K", "3a", 0, 0, 0], ["Li", "18g", 0.3448, 0, 0.5], ["Zr", "3b", 0, 0, 0.5], ["O", "18h", 0.1246, 0.8754, 0.654]]}}, "values": {"formation_energy_eV_per_atom": -2.259, "energy_above_hull_meV_per_atom": 50, "cohesive_energy_eV_per_atom": 4.62, "band_gap_eV": 0.0, "states_at_fermi_level_per_eV_per_atom": 0.43, "unenhanced_sommerfeld_coefficient_mJ_per_K2_per_mol_of_atoms": 1.02, "density_g_per_cm3": 3.05, "volume_Å3_per_atom": 10.44, "magnetic_order": "ferromagnetic", "kind_of_order_is_decided_in_this_method": true, "net_moment_μB_per_formula_unit": 1.0, "dimensions_of_bonding": 3, "is_polar": false, "nearest_neighbours_Å": {"Li–O": 1.94, "Zr–O": 2.11, "K–Li": 2.99}, "neighbours": {"K": "12 Li at 2.99 Å and 12 O (6 at 3.02 and 6 at 3.10 Å) [distorted KO₁₂ icosahedron]", "Li": "4 O (2 at 1.94 and 2 at 1.95 Å), 5 Li (2 at 2.43, 1 at 2.58 and 2 at 2.88 Å), 1 Zr at 2.88 Å and 2 K at 2.99 Å", "Zr": "6 O at 2.11 Å [ZrO₆ octahedron, angles 85 to 95°]", "O": "4 Li (2 at 1.94 and 2 at 1.95 Å), 1 Zr at 2.11 Å and 2 K at 3.02 and 3.10 Å"}, "shortest_distances_of_other_pairs_Å": {"K–Zr": 3.64}, "lowest_mixture_of_other_formulas": [{"formula": "K2Li14Zr3O14", "space_group": "Immm", "share_of_atoms": 0.786, "formation_energy_eV_per_atom": -2.492, "structure_is_from": "the Materials Project"}, {"formula": "Li2O", "space_group": "Fm-3m", "share_of_atoms": 0.143, "formation_energy_eV_per_atom": -1.982, "structure_is_from": "the Materials Project"}, {"formula": "KO2", "space_group": "P2_1/c", "share_of_atoms": 0.071, "formation_energy_eV_per_atom": -0.941, "structure_is_from": "the Materials Project"}], "energy_above_that_mixture_meV_per_atom": 50}, "notes_on_the_results": {"notes": ["Through its 4 O, Li shares edges with 3 Li and 1 Zr, and corners with 6 Li (Li–O–Li 95 to 140°) and 2 Zr. Through its 6 O, Zr shares edges with 6 Li, and corners with 12 Li. That count leaves out K.", "DFT often gives a metal weak moments that the real one lacks, so this one's may not be real.", "Its Fermi level lies about 0.3 eV below a gap of about 5.1 eV, with 1 hole between them for every 14 atoms. The crystal's carriers and moments are those of holes in its anions' p bands. A functional without exact exchange spreads such holes too far, and so can a hybrid on the same symmetric structure. A real crystal would probably trap them, on single anions or in bonds between two, and not be a magnetic metal."]}, "run_times": {"relaxation_and_ground_state": ["The learned potential PET-MAD, first guess at the structure, which DFT may not use (14 atoms): 13 s on 4 vCPUs (Intel Xeon).", "r²SCAN single point, 5 runs (14 atoms): from 11 s (80 k-points, spin-polarised) to 39 s (250 k-points, spin-polarised, light settings) on 4 vCPUs (Intel Xeon), summing to 1.9 min.", "r²SCAN single point, 5 runs (spin-polarised): from 5 s (14 atoms, 9×9×9 k-mesh) to 17 s (28 atoms, 5×5×5 k-mesh, light settings) on 16 vCPUs, summing to 56 s.", "r²SCAN relaxation, 2 runs (14 atoms): 13 s (9×9×9 k-mesh, 5 steps) and 20 s (7×7×7 k-mesh, spin-polarised, 6 steps) on 16 vCPUs (Intel Xeon).", "r²SCAN single point with band energies, 2 runs (14 atoms, 9×9×9 k-mesh, spin-polarised): 5 s (bands at 3 k-points) and 21 s (bands at 170 k-points) on 16 vCPUs.", "Together these used 39 vCPU-minutes."]}}